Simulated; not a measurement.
{"formula": "Au2In", "space_group": "Cmc2_1", "property": "electric field gradients and quadrupole couplings", "method": {"name": "r²SCAN", "program": "dft", "known_error": "These runs use's own PAW data, which differ from the ground state's."}, "notes": ["The gradients are for atoms at rest. Vzz is the tensor's principal value of largest size. A coupling is the size of eQVzz/h, for the isotope's tabulated quadrupole moment Q (Stone, IAEA, INDC(NDS)-0833, 2021). A site's number counts its element's sites in the structure's order.", "Spin–orbit coupling is left out, which can move the gradients at and beside Au and In. In our tests it moved some heavy elements' by next to nothing, and Bi's in Bi₂Se₃ by over half."], "caution": "Some of these results are doubtful; see the notes after them.", "structure": {"cell": {"a": 3.767, "b": 9.458, "c": 6.77}, "sites": [["Au", "4a", 0, 0.0693, 0], ["Au", "4a", 0, 0.3835, 0.1846], ["In", "4a", 0, 0.3274, 0.782]], "relaxed_in": "r²SCAN", "starting_structure": "a calculated one from the Alexandria database"}, "values": {"sites": {"Au1": {"Vzz_1e21_V_per_m2": 7.33, "asymmetry": 0.78, "Vzz_axis": "at 46° to its shortest bond (to In)", "isotope": "197Au", "quadrupole_coupling_size_MHz": 96.9, "highest_NQR_line_MHz": 53.2}, "Au2": {"Vzz_1e21_V_per_m2": -3.92, "asymmetry": 0.83, "Vzz_axis": "at 65° to its shortest bond (to In)", "isotope": "197Au", "quadrupole_coupling_size_MHz": 51.8, "highest_NQR_line_MHz": 28.7}, "In": {"Vzz_1e21_V_per_m2": -7.32, "asymmetry": 0.49, "isotope": "115In", "quadrupole_coupling_size_MHz": 137, "highest_NQR_line_MHz": 22.3}}}, "ground_state": {"method": "r²SCAN", "program": "dft", "energy_above_hull_meV_per_atom": 3, "magnetic_order": "none"}, "notes_on_the_results": {"notes": ["By Löwdin's projections in the DFT code, Au1's d orbitals hold 9.71 electrons, and dxy + dx²−y² − (dxz + dyz)/2 − dz² is −0.01, with z along the axis of Vzz; Au2's d orbitals hold 9.68 electrons, and dxy + dx²−y² − (dxz + dyz)/2 − dz² is +0.02, with z along the axis of Vzz. These counts move charge from anions to cations, so they compare only between sites with like neighbours, and to about 0.03 electron. A positive imbalance makes Vzz more positive, but uneven p orbitals, which aren't counted, often outweigh it.", "The gradient at Au1 and Au2 is less sure than the known error says. Those of linear gold(I) were 11 to 38% too small, and those of square-planar gold(III) up to 1.9 mm/s off, most of all where the measured one is near zero.", "At In, a coarser mesh of k-points may change the gradient by up to a quarter, or by 0.04 × 10²¹ V/m² where it is small.", "Where the asymmetry is near 1, Vzz's sign and axis say little."]}, "run_times": {"this_property": ["r²SCAN single point with electric field gradients (6 atoms, 3,240 k-points): 3.0 min on 4 vCPUs (Intel Xeon).", "r²SCAN single point with electric field gradients on a coarser k-mesh as a check (6 atoms, 1,728 k-points): 1.8 min on 4 vCPUs (Intel Xeon).", "r²SCAN single point (6 atoms, 800 k-points): 45 s on 4 vCPUs (AMD EPYC).", "Together these used 22 vCPU-minutes."]}}